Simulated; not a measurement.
{"series": "Ions by the loss of H from InHClₙ, in the gas", "what_changes": "the number of Cl ligands, n", "about": "These values are gathered from the members' own records, and the series may have further members that aren't given here. A pair of members is compared in the methods that have both. The methods disagree on it if two put it in opposite orders, each by more than any stated margin, and it's otherwise too close to tell if one is within that margin. Signs are counted likewise. A percentage is null where the mean size is within the margin. Agreement between methods doesn't show that they're right.", "quantities": [{"quantity": "the threshold at 0 K of dissociative attachment, with the electron on what is lost, in eV", "methods_and_checks": ["A threshold is the least energy that an electron has to bring for the parts at rest, with no barrier or resonance calculated, and a negative one means that the step gives out energy. Single points in PySCF, in a triple-zeta basis with diffuse functions (quadruple zeta for CCSD(T)), on ωB97X-D3(BJ) structures, with a shared spin–orbit shift and, unless the value is vertical, zero-point energy. A member may never have been made. Each ion has the lowest form that any start reached. Other isomers weren't searched for, and may lie lower. Thresholds of attachment aren't checked against measurements."], "members": [{"member": "e⁻ + InH → In + H⁻", "ωB97M-V": 1.72, "PBE0-D3(BJ)": 1.78, "r²SCAN-D4": 1.74, "B2GP-PLYP-D3(BJ)": 1.86, "CCSD(T)": 1.74}, {"member": "e⁻ + InHCl → InCl + H⁻", "ωB97M-V": 0.05, "PBE0-D3(BJ)": 0.2, "r²SCAN-D4": 0.24, "B2GP-PLYP-D3(BJ)": 0.13, "CCSD(T)": 0.0}, {"member": "e⁻ + InHCl2 → InCl2 + H⁻", "ωB97M-V": 2.13, "PBE0-D3(BJ)": 2.13, "r²SCAN-D4": 2.05, "B2GP-PLYP-D3(BJ)": 2.23, "CCSD(T)": 2.16}], "agreement": {"margin": 0.05, "all methods": {"on_each_member's_sign": {"agree": 2, "disagree": 0, "too_close_to_tell": 1}, "on_each_pair's_order": {"agree": 3, "disagree": 0}}, "PBE0-D3(BJ) against ωB97M-V": {"on_each_member's_sign": {"agree": 2, "disagree": 0, "too_close_to_tell": 1}, "on_each_pair's_order": {"agree": 3, "disagree": 0}, "mean_difference": 0.07, "mean_absolute_difference_as_percent_of_the_mean_size": 5.4, "mean_absolute_difference_in_changes_between_members_as_percent_of_their_mean_size": 7.2}, "r²SCAN-D4 against ωB97M-V": {"on_each_member's_sign": {"agree": 2, "disagree": 0, "too_close_to_tell": 1}, "on_each_pair's_order": {"agree": 3, "disagree": 0}, "mean_difference": 0.0433, "mean_absolute_difference_as_percent_of_the_mean_size": 7.4, "mean_absolute_difference_in_changes_between_members_as_percent_of_their_mean_size": 13.0}, "B2GP-PLYP-D3(BJ) against ωB97M-V": {"on_each_member's_sign": {"agree": 2, "disagree": 0, "too_close_to_tell": 1}, "on_each_pair's_order": {"agree": 3, "disagree": 0}, "mean_difference": 0.107, "mean_absolute_difference_as_percent_of_the_mean_size": 8.2, "mean_absolute_difference_in_changes_between_members_as_percent_of_their_mean_size": 2.9}, "CCSD(T) against ωB97M-V": {"on_each_member's_sign": {"agree": 2, "disagree": 0, "too_close_to_tell": 1}, "on_each_pair's_order": {"agree": 3, "disagree": 0}, "mean_difference": 0.0, "mean_absolute_difference_as_percent_of_the_mean_size": 2.6, "mean_absolute_difference_in_changes_between_members_as_percent_of_their_mean_size": 3.8}}}, {"quantity": "the threshold at 0 K of dissociative ionisation, in eV", "methods_and_checks": ["A threshold is the least energy that an electron has to bring for the parts at rest, with no barrier or resonance calculated, and a negative one means that the step gives out energy. Single points in PySCF, in a triple-zeta basis with diffuse functions (quadruple zeta for CCSD(T)), on ωB97X-D3(BJ) structures, with a shared spin–orbit shift and, unless the value is vertical, zero-point energy. A member may never have been made. Each ion has the lowest form that any start reached. Other isomers weren't searched for, and may lie lower. The check that follows covers only the members that are marked as within it. On 16 measured thresholds of dissociative ionisation (of halomethanes, three hydrides and three carbonyls), ωB97M-V is off by a mean of 0.25 eV (2.1%), which passes the limit of 3% that was set beforehand, as do its trends."], "members": [{"member": "e⁻ + InH → In⁺ + H + 2 e⁻", "ωB97M-V": 8.24, "PBE0-D3(BJ)": 8.19, "r²SCAN-D4": 8.33, "B2GP-PLYP-D3(BJ)": 8.1, "CCSD(T)": 8.21}, {"member": "e⁻ + InHCl2 → InCl2⁺ + H + 2 e⁻", "ωB97M-V": 10.98, "PBE0-D3(BJ)": 10.85, "r²SCAN-D4": 10.97, "B2GP-PLYP-D3(BJ)": 10.87, "CCSD(T)": 11.0}], "agreement": {"margin": 0.05, "all methods": {"on_each_member's_sign": {"agree": 2, "disagree": 0}, "on_each_pair's_order": {"agree": 1, "disagree": 0}}, "PBE0-D3(BJ) against ωB97M-V": {"on_each_member's_sign": {"agree": 2, "disagree": 0}, "on_each_pair's_order": {"agree": 1, "disagree": 0}, "mean_difference": -0.09, "mean_absolute_difference_as_percent_of_the_mean_size": 0.9, "mean_absolute_difference_in_changes_between_members_as_percent_of_their_mean_size": 2.9}, "r²SCAN-D4 against ωB97M-V": {"on_each_member's_sign": {"agree": 2, "disagree": 0}, "on_each_pair's_order": {"agree": 1, "disagree": 0}, "mean_difference": 0.04, "mean_absolute_difference_as_percent_of_the_mean_size": 0.5, "mean_absolute_difference_in_changes_between_members_as_percent_of_their_mean_size": 3.6}, "B2GP-PLYP-D3(BJ) against ωB97M-V": {"on_each_member's_sign": {"agree": 2, "disagree": 0}, "on_each_pair's_order": {"agree": 1, "disagree": 0}, "mean_difference": -0.125, "mean_absolute_difference_as_percent_of_the_mean_size": 1.3, "mean_absolute_difference_in_changes_between_members_as_percent_of_their_mean_size": 1.1}, "CCSD(T) against ωB97M-V": {"on_each_member's_sign": {"agree": 2, "disagree": 0}, "on_each_pair's_order": {"agree": 1, "disagree": 0}, "mean_difference": -0.005, "mean_absolute_difference_as_percent_of_the_mean_size": 0.3, "mean_absolute_difference_in_changes_between_members_as_percent_of_their_mean_size": 1.8}}}, {"quantity": "the threshold at 0 K of dissociative attachment, with the electron on what remains, in eV", "methods_and_checks": ["A threshold is the least energy that an electron has to bring for the parts at rest, with no barrier or resonance calculated, and a negative one means that the step gives out energy. Single points in PySCF, in a triple-zeta basis with diffuse functions (quadruple zeta for CCSD(T)), on ωB97X-D3(BJ) structures, with a shared spin–orbit shift and, unless the value is vertical, zero-point energy. A member may never have been made. Each ion has the lowest form that any start reached. Other isomers weren't searched for, and may lie lower. Thresholds of attachment aren't checked against measurements."], "members": [{"member": "e⁻ + InH → In⁻ + H", "note": "One determinant may give only part of the spin–orbit lowering of the free In⁻, so thresholds that produce it may be too high.", "ωB97M-V": 2.24, "PBE0-D3(BJ)": 1.99, "r²SCAN-D4": 1.97, "B2GP-PLYP-D3(BJ)": 2.14, "CCSD(T)": 2.16}, {"member": "e⁻ + InHCl2 → InCl2⁻ + H", "ωB97M-V": -0.42, "PBE0-D3(BJ)": -0.5, "r²SCAN-D4": -0.47, "B2GP-PLYP-D3(BJ)": -0.6, "CCSD(T)": -0.48}], "agreement": {"margin": 0.05, "all methods": {"on_each_member's_sign": {"agree": 2, "disagree": 0}, "on_each_pair's_order": {"agree": 1, "disagree": 0}}, "PBE0-D3(BJ) against ωB97M-V": {"on_each_member's_sign": {"agree": 2, "disagree": 0}, "on_each_pair's_order": {"agree": 1, "disagree": 0}, "mean_difference": -0.165, "mean_absolute_difference_as_percent_of_the_mean_size": 12.4, "mean_absolute_difference_in_changes_between_members_as_percent_of_their_mean_size": 6.4}, "r²SCAN-D4 against ωB97M-V": {"on_each_member's_sign": {"agree": 2, "disagree": 0}, "on_each_pair's_order": {"agree": 1, "disagree": 0}, "mean_difference": -0.16, "mean_absolute_difference_as_percent_of_the_mean_size": 12.0, "mean_absolute_difference_in_changes_between_members_as_percent_of_their_mean_size": 8.3}, "B2GP-PLYP-D3(BJ) against ωB97M-V": {"on_each_member's_sign": {"agree": 2, "disagree": 0}, "on_each_pair's_order": {"agree": 1, "disagree": 0}, "mean_difference": -0.14, "mean_absolute_difference_as_percent_of_the_mean_size": 10.5, "mean_absolute_difference_in_changes_between_members_as_percent_of_their_mean_size": 3.0}, "CCSD(T) against ωB97M-V": {"on_each_member's_sign": {"agree": 2, "disagree": 0}, "on_each_pair's_order": {"agree": 1, "disagree": 0}, "mean_difference": -0.07, "mean_absolute_difference_as_percent_of_the_mean_size": 5.3, "mean_absolute_difference_in_changes_between_members_as_percent_of_their_mean_size": 0.8}}}]}